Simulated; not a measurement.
{"formula": "LaSbS2Br2", "space_group": "P2_1/c", "property": "relaxed structure and ground state", "method": {"name": "B3LYP", "program": "dft", "in_general": "The crystal is relaxed with density functional theory in a plane-wave PAW code, using B3LYP, a hybrid functional that was fitted to molecules, with a fifth of exact exchange, with spin. DFT starts from a learned potential's guess (PET-MAD or PET-OMat) where that lies near the starting structure, and from the starting structure too where the guess goes far. A few collinear magnetic orders are tried wherever a moment survives, and the relaxation keeps the starting symmetry unless such an order lowers it. All this is at 0 K, for perfectly ordered crystals, without zero-point energy, spin–orbit coupling, a Hubbard U or long-range dispersion forces. Here r²SCAN relaxes each crystal first and searches its magnetic orders. B3LYP then relaxes it again on a coarser k-mesh, and its energy is corrected to the usual mesh by the change that r²SCAN shows between the two. In HSE06, where we tested it, that leaves an error of about 2 meV per atom in an insulator, and up to 20 in a metal. Where both functionals give a crystal no moments and a gap of over 0.15 eV, and r²SCAN shows that the coarser mesh displaces its structure, that is corrected in the same way."}, "caution": "Some of these results are doubtful; see the notes after them.", "structure": {"cell": {"a": 8.815, "b": 9.489, "c": 20.598, "beta": 102.85}, "sites": [["La", "4e", 0.1168, 0.1396, 0.2415], ["La", "4e", 0.3759, 0.6392, 0.2476], ["Sb", "4e", 0.2078, 0.6731, 0.9221], ["Sb", "4e", 0.2119, 0.0445, 0.9236], ["S", "4e", 0.0059, 0.6404, 0.4216], ["S", "4e", 0.1612, 0.667, 0.801], ["S", "4e", 0.1631, 0.0529, 0.8021], ["S", "4e", 0.413, 0.6434, 0.4398], ["Br", "4e", 0.0629, 0.6393, 0.1438], ["Br", "4e", 0.348, 0.5481, 0.678], ["Br", "4e", 0.3479, 0.173, 0.6784], ["Br", "4e", 0.4179, 0.1385, 0.3539]], "relaxed_in": "B3LYP", "starting_structure": "a measured one from the Crystallography Open Database", "before_relaxation": {"space_group": "P2_1/c", "cell": {"a": 8.785, "b": 9.236, "c": 17.372, "beta": 104.09}, "sites": [["La", "4e", 0.1139, 0.1351, 0.2366], ["La", "4e", 0.3776, 0.6301, 0.2555], ["Sb", "4e", 0.2269, 0.6602, 0.946], ["Sb", "4e", 0.2304, 0.0446, 0.9536], ["S", "4e", 0.027, 0.6493, 0.4481], ["S", "4e", 0.1606, 0.666, 0.804], ["S", "4e", 0.1632, 0.0655, 0.8117], ["S", "4e", 0.4266, 0.6484, 0.448], ["Br", "4e", 0.0549, 0.6247, 0.1274], ["Br", "4e", 0.3385, 0.5607, 0.6593], ["Br", "4e", 0.3421, 0.1756, 0.6652], ["Br", "4e", 0.4224, 0.1276, 0.3679]]}}, "values": {"volume_Å3_per_atom": 34.99, "density_g_per_cm3": 3.83, "band_gap_eV": 3.62, "least_direct_gap_eV": 3.62, "magnetic_order": "none"}, "measured": ["Measured at an unlisted temperature: a = 8.785 Å, b = 9.236 Å, c = 17.372 Å and β = 104.09° (Gout et al., Journal of Solid State Chemistry 158, 218, 2001; COD 1526152). The relaxed volume is 22.9% larger. In the measured cell, the relaxed fractional coordinates put the farthest atom 0.51 Å from its measured place. One La atom's 5 nearest S in the measured crystal lie at a mean of 3.04 Å, and in the relaxed one the same atoms lie at a mean of 3.14 Å. Either the calculation or the measurement may be at fault, since published coordinates are often much less sure than the cell."], "notes_on_the_results": {"notes": ["Relaxed LaSbS₂Br₂: space group P2_1/c, 48 atoms in the primitive cell, 34.99 Å³ per atom, 3.83 g/cm³", "Neighbours: La1 has 5 S at 3.03 to 3.29 Å and 4 Br at 3.11 to 3.20 Å. La2 has 3 S (1 at 3.01, 1 at 3.02 and 1 at 3.90 Å) and 6 Br at 3.06 to 3.28 Å. Sb1 and Sb2 have 3 S at 2.44 to 2.52 Å [SbS₃ trigonal pyramid]. S1 has 2 Sb at 2.51 and 2.52 Å (89° apart) and 1 La at 3.29 Å. S2 and S3 have 1 Sb at 2.44 Å and 3 La at 3.01 to 3.16 Å. S4 has 2 Sb at 2.48 Å (91° apart) and 1 La at 3.90 Å. Br1 and Br4 have 2 La at 3.06 to 3.12 Å (90 to 92° apart). Br2 and Br3 have 3 La at 3.13 to 3.28 Å. The shortest Sb–Sb distance is 3.52 Å.", "The strongest bonds, judged by their lengths, form layers, and the shortest contact between those is S–S at 3.77 Å.", "Elemental Sb couldn't be calculated in B3LYP, so there is no formation energy.", "Magnetism: no moments.", "r²SCAN had relaxed the crystal to 29.61 Å³ per atom.", "Band gap (B3LYP): 3.62 eV, direct, at a point near k = (0.2, 0.04, −0.53). The valence bands are as high at the zone-boundary point k = (0.5, 0, 0), to within 0.01 eV. On this structure r²SCAN's gap is 2.63 eV, and direct. Here k is in the reciprocal axes of the conventional cell."], "on_the_method": {"caveats": ["Its layers, chains or molecules are all but unbound in this functional, so its volume probably depends on where the relaxation stopped."]}}, "run_times": {"this_calculation": ["The learned potential PET-MAD, first guess at the structure, which DFT may not use (48 atoms): 16 s on 4 vCPUs (AMD EPYC).", "r²SCAN single point, 2 runs (48 atoms): 21 s (30 k-points) and 32 s (12 k-points, spin-polarised) on 16 vCPUs (AMD EPYC).", "r²SCAN single point (48 atoms, 4 k-points): 35 s on 4 vCPUs (Intel Xeon).", "r²SCAN relaxation, 2 runs (48 atoms): 28 s (36 k-points, 2 steps) and 1.8 min (12 k-points, 8 steps) on 16 vCPUs.", "B3LYP relaxation, 2 runs (48 atoms, 4 k-points): 1.8 min (2 steps) and 6.0 min (10 steps) on 32 vCPUs.", "r²SCAN single point with band energies, 2 runs (48 atoms, 9 k-points): 53 s (bands at 47 k-points) and 55 s (bands at 38 k-points) on 16 vCPUs.", "B3LYP single point with band energies (48 atoms, 4 k-points, bands at 2 k-points): 1.9 min on 32 vCPUs (Intel Xeon).", "Together these used 6.6 vCPU-hours."]}}